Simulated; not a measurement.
{"formula": "Cs2Rb3Br3F2", "space_group": "I4/mmm", "property": "Bader charges", "method": {"name": "r²SCAN+rVV10, with Bader's analysis of the density", "program": "our DFT code", "known_error": "In our tests on over 100 crystals, our DFT code's and VASP's mean charges of an element differed by 0.01 e in the median, and by about 0.3 e at most, in perchlorates, where our DFT code's match a calculation with all the electrons."}, "notes": ["A Bader charge is not an oxidation state: in a salt it's usually smaller, and in an alloy it also counts how the atoms share the space.", "Our own script averages the atoms' charges, and gives any maximum of the density on a bond between two like atoms of a non-metal or metalloid to those atoms.", "The remaining notes are on the crystal's structure and ground state.", "The gap of a halide in r²SCAN+rVV10 is typically 25 to 35% too narrow, by our tests."], "structure": {"cell": {"a": 5.189, "c": 27.71}, "sites": [["Cs", "4d", 0, 0.5, 0.25], ["Rb", "2a", 0, 0, 0], ["Rb", "4e", 0, 0, 0.3807], ["Br", "2b", 0, 0, 0.5], ["Br", "4e", 0, 0, 0.1296], ["F", "4e", 0, 0, 0.2882]], "relaxed_in": "r²SCAN+rVV10", "starting_structure": "a calculated one from the Alexandria database"}, "values": {"mean_charges_e": {"Cs": 0.87, "Rb": 0.86, "Br": -0.86, "F": -0.88}, "mean_basin_volumes_Å3": {"Cs": 34.9, "Rb": 31.6, "Br": 53.7, "F": 16.9}}, "ground_state": {"method": "r²SCAN+rVV10", "program": "our DFT code", "energy_above_hull_meV_per_atom": 83, "magnetic_order": "none"}, "notes_on_the_results": {"notes": ["The basins leave out 4% of the cell, where the density is under 0.001 electrons per bohr³."]}, "run_times": {"this_property": ["Our DFT code, r²SCAN+rVV10 single point with Bader charges (10 atoms, 100 k-points): 12 s on 4 vCPUs (AMD EPYC)."]}}